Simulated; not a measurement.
{"material": "amorphous SiO₂/largely crystalline HfO₂ with an oxide layer of 50% Ge and 50% Li, at 3.6×10¹⁴ cations/cm²", "family": "thinner and thicker dipole layers between amorphous silica and largely crystalline hafnia", "design": {"dopant": "Li", "codopant": "Ge", "share": 50, "cations": 4}, "added_cations_1e14_per_cm2": {"Ge": 1.81, "Li": 1.81}, "method": "Learned potentials made this structure. NEP89 quenched the two films, and PET-MAD relaxed them, and then, with every mass set to 25 u, melted the middle of the stack at 5000 K, held it at 3200 K for 4.5 ps, cooled it to 1400 K in 9 ps and then to 100 K, and relaxed it. r²SCAN at 500 eV (PAW, Γ point, dipole correction) then relaxed it for up to 12 steps, towards 0.12 eV/Å. Atoms tagged 0 stayed where the potentials put them, and those tagged 2 moved as one body. The undoped stacks' and crystalline oxides' values were calculated beforehand in the DFT code, with the same PAW files. A threshold shift is the vacuum step of a blank, which is the same stack with a layer of HfO₂, less this stack's. The blank's layer has as many cations as this one. What HSE06 adds to the blank is taken from a blank with eight. No cell was tested for whether bonds still join the silica to the hafnia.", "check_against_measurements": "At this dose the method failed its check. With La, Al and Y, mean shifts from the blank were 0.165 V off, where predicting no shift gives 0.166, though the three came out in the measured order. From the stack with no layer, which wasn't the check's zero, they were 0.05 V off. The measured values were interpolated or scaled from other doses, and the other elements and quantities are unchecked at this one. No measured shift was compared for Ge. No measured shift was compared for Li.", "limits": "There is no silicon channel, gate metal or fixed charge, and the layer was put at the interface by hand. The potentials have no explicit long-range electrostatics. PET-MAD's energies favour large dipoles more than r²SCAN's do, so it probably exaggerates differences between layers. The slab's free faces can set its gap. The melt's height is fixed by an assumed volume for each oxide, which the added thickness mostly repeats.", "note": "This is one small glass. Its step scatters from glass to glass by 0.6 to 1.2 V, depending on the layer, so only the mean of many is a prediction. A state's shares are as the DFT code divides it among the atoms, and another division would give other shares.", "zero_of_the_shifts": "The blank only adds HfO₂ to HfO₂, which should shift nothing, yet its vacuum step lies 0.21 ± 0.05 V from that of the stack with no layer, for an unknown cause. So the zero of these shifts is unsure by about that much, and those from the blank were mostly more negative than the measured ones.", "threshold_shift_of_all_cells_V": {"mean": -0.476, "standard_error": 0.076, "cells": 126, "mean_from_the_stack_with_no_layer": -0.257}, "r2SCAN": {"vacuum_step_hafnia_less_silica_eV": -1.488, "slab_gap_eV": 4.138, "highest_filled_state_shares": {"O": 0.92, "Si": 0.04, "Hf": 0.0, "Ge": 0.0, "Li": 0.04}, "lowest_empty_state_shares": {"O": 0.4, "Si": 0.0, "Hf": 0.6, "Ge": 0.0, "Li": 0.0}, "threshold_shift_V": 0.239, "largest_force_left_eV_per_angstrom": 0.057, "dopants": {"Ge": {"effective_coordination_number": 4.3, "oxygen_bond_angstrom": 1.772, "share_of_its_oxygens_on_Si": 0.78, "share_of_its_oxygens_on_Hf": 0.44}, "Li": {"effective_coordination_number": 3.34, "oxygen_bond_angstrom": 1.975, "share_of_its_oxygens_on_Si": 0.67, "share_of_its_oxygens_on_Hf": 0.67}}, "Si_O_Si_bridges": 42, "oxygens_on_one_Si": 12, "O_O_bonds": 0}, "structure_from_the_learned_potentials": {"cell_angstrom": [10.5, 10.5, 27.0], "elements": "O O O O O O O O O O Si O O Si O Si O Si Si Si O O Si O Si Si O O O O O O O O O Si Si Si Si O O O O Si Si Si Si O O O O O O Si O Si Si Si O Si Si O O O Si O O O O O O O Hf O O Hf O O O Hf Hf O Hf O Hf Hf Hf Hf O Hf O O Hf O O O Hf Hf Hf O O O O O O O O O O O O Hf Hf O Hf Hf O O O Hf O O Hf O O O O O Hf O O O O O O Hf O O Hf O O O O Hf O O Ge O Li O O Ge Li", "tags": "000000101001100110010111001110000001011111110011010100101011101010111111111211222211112211212122112222211112221211221211111121212122122122112222111111111", "positions_angstrom": [[5.554, 1.892, 6.008], [6.562, 4.452, 5.5], [10.26, 9.547, 7.445], [0.335, 1.472, 8.564], [4.855, 10.169, 7.372], [3.696, 0.195, 5.032], [7.887, 1.686, 11.16], [0.95, 10.071, 5.119], [1.686, 7.526, 14.509], [6.982, 8.707, 7.473], [5.445, 3.518, 6.302], [2.976, 9.183, 16.372], [5.13, 1.31, 11.317], [2.313, 3.588, 5.936], [0.058, 5.784, 7.711], [3.424, 6.764, 8.951], [10.061, 4.133, 16.4], [0.138, 5.9, 6.096], [1.889, 1.726, 8.168], [7.136, 9.262, 13.111], [4.656, 7.613, 8.278], [2.893, 5.552, 7.959], [3.011, 6.668, 14.679], [7.977, 3.749, 9.454], [2.177, 0.62, 5.492], [10.296, 10.442, 8.774], [7.612, 4.16, 12.086], [3.521, 2.527, 13.178], [8.388, 3.051, 14.409], [8.821, 9.131, 5.415], [3.919, 3.954, 5.844], [5.776, 3.847, 7.892], [0.394, 7.495, 5.747], [2.238, 0.575, 7.1], [6.264, 9.827, 5.232], [4.917, 10.201, 11.211], [7.304, 8.705, 5.86], [4.862, 2.577, 12.268], [1.372, 5.625, 8.668], [1.633, 4.374, 12.088], [9.009, 10.44, 9.705], [6.286, 5.627, 9.852], [1.814, 7.112, 9.299], [5.163, 5.461, 10.999], [7.601, 5.665, 5.942], [6.919, 4.729, 8.696], [8.811, 0.316, 11.313], [3.266, 10.117, 11.263], [7.612, 5.646, 7.565], [3.874, 6.186, 10.386], [9.173, 5.46, 5.496], [9.901, 0.596, 12.433], [2.057, 3.175, 7.483], [10.387, 9.056, 5.903], [1.047, 10.032, 9.846], [5.102, 0.3, 5.888], [8.315, 3.222, 10.94], [5.566, 8.991, 8.238], [1.113, 4.335, 9.628], [2.142, 0.543, 10.512], [7.186, 3.704, 13.588], [7.103, 7.134, 5.405], [5.585, 6.316, 12.27], [1.957, 2.213, 5.07], [0.954, 3.445, 10.972], [1.336, 4.87, 5.586], [5.526, 9.537, 9.822], [1.505, 1.914, 11.212], [4.857, 3.908, 11.34], [9.88, 3.344, 11.301], [2.929, 1.394, 9.341], [7.948, 9.498, 11.748], [4.601, 2.746, 16.645], [10.045, 1.578, 16.278], [8.225, 9.642, 17.7], [1.249, 7.19, 20.436], [9.758, 7.024, 16.294], [8.254, 6.853, 18.388], [8.249, 5.825, 21.912], [9.999, 4.525, 21.54], [4.751, 1.941, 20.439], [4.751, 5.822, 21.908], [9.93, 5.637, 17.775], [8.278, 1.638, 18.247], [1.23, 2.928, 16.61], [8.146, 8.548, 15.96], [6.497, 9.774, 21.538], [6.502, 4.529, 21.539], [1.264, 4.379, 18.128], [6.494, 0.359, 17.783], [6.498, 8.301, 20.146], [2.982, 3.986, 16.326], [1.248, 1.939, 20.44], [1.21, 6.893, 18.142], [1.248, 8.63, 21.961], [8.247, 0.572, 21.915], [4.75, 8.266, 16.705], [9.993, 0.24, 17.786], [9.997, 9.776, 21.539], [3.0, 3.051, 20.154], [9.999, 3.051, 20.152], [8.246, 8.631, 21.958], [4.752, 3.382, 21.965], [3.112, 6.627, 16.328], [1.137, 9.579, 18.011], [4.52, 7.399, 14.507], [4.742, 6.958, 18.306], [4.746, 0.572, 21.911], [9.999, 8.301, 20.149], [2.999, 8.302, 20.149], [4.748, 9.704, 18.165], [8.248, 7.189, 20.433], [2.994, 5.378, 17.882], [10.101, 9.474, 15.936], [4.748, 7.19, 20.434], [3.0, 4.525, 21.541], [1.231, 1.623, 18.278], [1.25, 5.821, 21.909], [5.593, 9.552, 12.586], [6.561, 5.783, 17.882], [3.221, 5.242, 13.977], [3.02, 1.491, 16.356], [1.079, 8.148, 16.432], [4.956, 4.43, 17.742], [8.25, 3.382, 21.965], [6.245, 9.535, 16.199], [9.996, 5.773, 19.953], [6.471, 1.956, 16.357], [8.249, 1.939, 20.44], [4.732, 1.704, 18.313], [1.248, 3.379, 21.968], [2.991, 0.524, 19.954], [7.957, 4.409, 17.606], [2.999, 5.774, 19.954], [9.995, 0.523, 19.955], [2.904, 0.153, 17.855], [4.748, 8.63, 21.962], [6.496, 0.524, 19.954], [8.449, 2.835, 16.45], [6.533, 7.009, 16.261], [1.246, 0.571, 21.913], [6.501, 5.774, 19.951], [6.502, 3.052, 20.151], [2.997, 9.777, 21.539], [5.997, 2.625, 13.429], [6.547, 4.957, 14.467], [2.343, 3.77, 13.546], [7.983, 9.91, 14.347], [10.088, 2.318, 13.362], [7.24, 7.738, 13.823], [1.141, 3.006, 14.5], [5.978, 6.529, 13.934], [9.832, 10.314, 14.119]]}, "structure_after_r2SCAN": {"cell_angstrom": [10.5, 10.5, 27.0], "elements": "O O O O O O O O O O Si O O Si O Si O Si Si Si O O Si O Si Si O O O O O O O O O Si Si Si Si O O O O Si Si Si Si O O O O O O Si O Si Si Si O Si Si O O O Si O O O O O O O Hf O O Hf O O O Hf Hf O Hf O Hf Hf Hf Hf O Hf O O Hf O O O Hf Hf Hf O O O O O O O O O O O O Hf Hf O Hf Hf O O O Hf O O Hf O O O O O Hf O O O O O O Hf O O Hf O O O O Hf O O Ge O Li O O Ge Li", "tags": "000000101001100110010111001110000001011111110011010100101011101010111111111211222211112211212122112222211112221211221211111121212122122122112222111111111", "positions_angstrom": [[5.554, 1.892, 6.008], [6.562, 4.452, 5.5], [10.26, 9.547, 7.445], [0.335, 1.472, 8.564], [4.855, 10.169, 7.372], [3.696, 0.195, 5.032], [7.819, 1.633, 11.114], [0.95, 10.071, 5.119], [1.512, 7.404, 14.394], [6.982, 8.707, 7.473], [5.445, 3.518, 6.302], [2.765, 9.098, 16.242], [5.059, 1.336, 11.241], [2.313, 3.588, 5.936], [0.058, 5.784, 7.711], [3.433, 6.774, 8.988], [9.845, 4.022, 16.281], [0.138, 5.9, 6.096], [1.889, 1.726, 8.168], [7.052, 9.257, 13.073], [4.656, 7.613, 8.278], [2.918, 5.524, 8.032], [2.881, 6.612, 14.547], [7.972, 3.713, 9.405], [2.177, 0.62, 5.492], [10.296, 10.442, 8.774], [7.529, 4.097, 12.019], [3.407, 2.474, 13.113], [8.281, 2.895, 14.288], [8.821, 9.131, 5.415], [3.919, 3.954, 5.844], [5.776, 3.847, 7.892], [0.394, 7.495, 5.747], [2.238, 0.575, 7.1], [6.264, 9.827, 5.232], [4.866, 10.222, 11.174], [7.304, 8.705, 5.86], [4.75, 2.582, 12.204], [1.372, 5.638, 8.679], [1.532, 4.378, 12.059], [8.992, 10.415, 9.679], [6.284, 5.6, 9.876], [1.816, 7.125, 9.301], [5.163, 5.482, 11.042], [7.601, 5.665, 5.942], [6.919, 4.729, 8.696], [8.752, 0.271, 11.279], [3.222, 10.118, 11.261], [7.612, 5.646, 7.565], [3.912, 6.298, 10.45], [9.173, 5.46, 5.496], [9.844, 0.567, 12.388], [2.057, 3.175, 7.483], [10.387, 9.056, 5.903], [1.033, 10.02, 9.836], [5.102, 0.3, 5.888], [8.257, 3.166, 10.891], [5.566, 8.991, 8.238], [1.058, 4.342, 9.609], [2.108, 0.544, 10.509], [7.098, 3.635, 13.511], [7.103, 7.134, 5.405], [5.628, 6.23, 12.362], [1.957, 2.213, 5.07], [0.883, 3.438, 10.935], [1.336, 4.87, 5.586], [5.506, 9.549, 9.812], [1.45, 1.915, 11.183], [4.741, 3.934, 11.315], [9.815, 3.293, 11.271], [2.914, 1.389, 9.347], [7.897, 9.448, 11.723], [4.401, 2.635, 16.497], [9.852, 1.465, 16.141], [8.043, 9.553, 17.59], [1.029, 7.065, 20.297], [9.558, 6.923, 16.165], [8.008, 6.76, 18.223], [8.028, 5.699, 21.772], [9.779, 4.4, 21.401], [4.531, 1.816, 20.3], [4.531, 5.696, 21.769], [9.708, 5.526, 17.634], [8.078, 1.533, 18.117], [1.023, 2.831, 16.483], [8.014, 8.48, 15.833], [6.277, 9.649, 21.399], [6.282, 4.403, 21.4], [1.054, 4.275, 17.995], [6.294, 0.247, 17.651], [6.277, 8.176, 20.007], [2.778, 3.886, 16.212], [1.028, 1.814, 20.301], [1.014, 6.774, 17.993], [1.028, 8.505, 21.822], [8.027, 0.447, 21.776], [4.526, 8.177, 16.585], [9.806, 0.134, 17.666], [9.777, 9.65, 21.4], [2.78, 2.926, 20.015], [9.779, 2.926, 20.013], [8.026, 8.506, 21.819], [4.532, 3.256, 21.826], [2.955, 6.54, 16.203], [0.941, 9.461, 17.897], [4.352, 7.386, 14.386], [4.556, 6.853, 18.172], [4.525, 0.447, 21.772], [9.779, 8.176, 20.01], [2.779, 8.177, 20.01], [4.534, 9.61, 18.032], [8.028, 7.064, 20.294], [2.787, 5.273, 17.742], [9.932, 9.377, 15.826], [4.528, 7.065, 20.295], [2.78, 4.4, 21.402], [1.019, 1.512, 18.15], [1.03, 5.695, 21.77], [5.529, 9.588, 12.553], [6.346, 5.651, 17.738], [3.151, 5.162, 13.919], [2.81, 1.395, 16.223], [0.894, 8.035, 16.299], [4.758, 4.311, 17.601], [8.03, 3.257, 21.826], [6.079, 9.382, 16.11], [9.776, 5.647, 19.814], [6.27, 1.831, 16.24], [8.029, 1.814, 20.301], [4.505, 1.6, 18.171], [1.028, 3.254, 21.829], [2.771, 0.398, 19.815], [7.752, 4.295, 17.49], [2.779, 5.649, 19.815], [9.774, 0.398, 19.816], [2.695, 0.059, 17.718], [4.528, 8.504, 21.823], [6.276, 0.398, 19.815], [8.247, 2.716, 16.32], [6.255, 6.829, 16.025], [1.026, 0.446, 21.774], [6.28, 5.648, 19.812], [6.282, 2.927, 20.012], [2.777, 9.652, 21.4], [5.864, 2.609, 13.379], [6.556, 4.864, 14.456], [2.236, 3.715, 13.488], [7.85, 9.947, 14.316], [9.972, 2.314, 13.236], [7.152, 7.748, 13.817], [0.989, 2.955, 14.392], [5.922, 6.483, 14.071], [9.69, 10.413, 14.13]]}, "run_times": ["melt and quench of 2 cells with the learned potential PET-MAD, 64 runs (153 atoms): 1,897 to 5,195 s each on 4 vCPUs (AMD EPYC, Intel Xeon).", "r²SCAN relaxation, 127 runs (153 atoms): 91 to 842 s each on 16 vCPUs (AMD EPYC, Intel Xeon).", "HSE06 single point, 4 runs (153 atoms): 380 to 517 s each on 16 vCPUs (AMD EPYC)."]}